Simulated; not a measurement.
{"formula": "ZnInAl", "space_group": "Pm", "property": "Bader charges", "method": {"name": "r²SCAN, with Bader's analysis of the density", "program": "our DFT code", "known_error": "In our tests on over 100 crystals, our DFT code's and VASP's mean charges of an element differed by 0.01 e in the median, and by about 0.3 e at most, in perchlorates, where our DFT code's match a calculation with all the electrons."}, "notes": ["Sites are numbered by element in the order of the structure's list, and are given only where an element's atoms differ by 0.05 e or more.", "A Bader charge is not an oxidation state: in a salt it's usually smaller, and in an alloy it also counts how the atoms share the space.", "Our own script averages the atoms' charges, and gives any maximum of the density on a bond between two like atoms of a non-metal or metalloid to those atoms.", "Electrons between the atoms, as in an electride, count as an atom's unless the density has a maximum there."], "values": {"mean_charges_e": {"Zn": -0.69, "In": -0.09, "Al": 0.78}, "charges_of_unlike_sites_e": {"Zn1": -0.74, "Zn2": -0.63, "In1": -0.02, "In2": -0.16, "Al1": 0.71, "Al2": 0.85}, "mean_basin_volumes_Å3": {"Zn": 20.0, "In": 26.5, "Al": 14.1}}, "structure": {"cell": {"a": 5.052, "b": 4.02, "c": 6.041, "beta": 99.29}, "sites": [["Zn", "1a", 0, 0, 0], ["Zn", "1b", 0.2883, 0.5, 0.1844], ["In", "1a", 0.11, 0, 0.5226], ["In", "1b", 0.6368, 0.5, 0.6248], ["Al", "1a", 0.4854, 0, 0.9401], ["Al", "1b", 0.7848, 0.5, 0.1847]], "relaxed_in": "r²SCAN", "starting_structure": "a calculated one from the Alexandria database"}, "ground_state": {"method": "r²SCAN", "program": "our DFT code", "energy_above_hull_meV_per_atom": 74, "magnetic_order": "none"}, "run_times": {"this_property": ["Our DFT code, r²SCAN single point with Bader charges (6 atoms, 672 k-points): 61 s on 4 vCPUs (Intel Xeon)."]}}